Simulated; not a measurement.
{"formula": "K2CeO3", "space_group": "C2/m", "property": "Bader charges", "method": {"name": "r²SCAN, with Bader's analysis of the density", "program": "our DFT code", "known_error": "In our tests on over 100 crystals, our DFT code's and VASP's mean charges of an element differed by 0.01 e in the median, and by about 0.3 e at most, in perchlorates, where our DFT code's match a calculation with all the electrons."}, "notes": ["A Bader charge is not an oxidation state: in a salt it's usually smaller, and in an alloy it also counts how the atoms share the space.", "Our own script averages the atoms' charges, and gives any maximum of the density on a bond between two like atoms of a non-metal or metalloid to those atoms.", "The remaining notes are on the crystal's structure and ground state.", "The gap in r²SCAN is typically 20 to 30% too narrow, by our tests."], "structure": {"cell": {"a": 6.267, "b": 10.814, "c": 6.565, "beta": 109}, "sites": [["K", "2a", 0, 0, 0], ["K", "2d", 0, 0.5, 0.5], ["K", "4g", 0, 0.344, 0], ["Ce", "4h", 0, 0.1673, 0.5], ["O", "4i", 0.1818, 0, 0.6942], ["O", "8j", 0.2397, 0.1931, 0.3047]], "relaxed_in": "r²SCAN", "starting_structure": "a calculated one, made by putting other elements into a structure from the Materials Project or the Crystallography Open Database and relaxing it with the learned potential PET-OMat"}, "values": {"mean_charges_e": {"K": 0.81, "Ce": 2.27, "O": -1.3}, "mean_basin_volumes_Å3": {"K": 19.3, "Ce": 16.4, "O": 16.7}}, "ground_state": {"method": "r²SCAN", "program": "our DFT code", "energy_above_hull_meV_per_atom": 0, "magnetic_order": "none"}, "run_times": {"this_property": ["Our DFT code, r²SCAN single point with Bader charges (12 atoms, 192 k-points): 63 s on 4 vCPUs (Intel Xeon)."]}}